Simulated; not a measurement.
{"formula": "Li2W2O7", "space_group": "P-1", "property": "pair of antisites", "of": {"defect": "Li and W on each other's sites", "charge": 0}, "method": {"name": "r²SCAN supercell, relaxed in a fixed cell", "program": "dft", "known_error": "It wasn't checked against measurement; in our tests larger cells changed it by up to 0.52 eV, and may change it by more where the two atoms aren't neighbours or leave their sites."}, "notes": ["Two nearby atoms of unlike elements, from among Li and W, were exchanged in a supercell of 110 atoms that repeats every 10.8 Å, and all atoms were relaxed in the fixed cell.", "Only the neutral defect was calculated, though in a crystal with a gap a charged one may cost less.", "An element's sites are numbered in the order in which the structure lists them.", "The values leave out spin–orbit coupling.", "The remaining notes are on the crystal's structure and ground state.", "In a wide-gap oxide of Ti, V, Nb, Ta, Mo or W, the gap in r²SCAN is typically 0 to 15% below the measured edge of absorption, by our tests."], "structure": {"cell": {"a": 5.06, "b": 7.05, "c": 8.33, "alpha": 69.66, "beta": 77.45, "gamma": 84.83}, "sites": [["Li", "2i", 0.1409, 0.5024, 0.2667], ["Li", "2i", 0.3094, 0.2393, 0.9046], ["W", "2i", 0.1873, 0.9508, 0.3354], ["W", "2i", 0.3017, 0.7465, 0.822], ["O", "2i", 0.0497, 0.1065, 0.1323], ["O", "2i", 0.0798, 0.7119, 0.3679], ["O", "2i", 0.1789, 0.5216, 0.8201], ["O", "2i", 0.1801, 0.9144, 0.5749], ["O", "2i", 0.353, 0.2523, 0.2999], ["O", "2i", 0.3554, 0.6868, 0.0362], ["O", "2i", 0.4608, 0.0622, 0.766]], "relaxed_in": "r²SCAN", "starting_structure": "a measured one from the Crystallography Open Database"}, "values": {"energy_to_exchange_two_nearby_atoms_eV": 3.03}, "ground_state": {"method": "r²SCAN", "program": "dft", "energy_above_hull_meV_per_atom": 0, "magnetic_order": "none"}, "notes_on_the_results": {"notes": ["The cheapest pair is Li2–W1 (3.36 Å), whose exchange takes 3.03 eV.", "The mean distance to the atoms that were nearest to each site goes from 2.00 to 2.05 Å with W on Li2's site (4 O, which end at 1.76 to 2.44 Å) and from 1.84 to 2.27 Å with Li on W1's site (4 O, which end at 1.92 to 3.00 Å). Those atoms are each site's nearest before the swap, and needn't be so afterwards. The distances that shorten by 0.4 Å or more, to under 3.6 Å, are 1 O–W from 3.38 to 1.72 Å, 1 O–W from 3.23 to 2.04 Å, 2 Li–O from 2.90 to 2.00 Å, 2 Li–W from 3.89 to 3.29 Å, 1 Li–Li from 3.83 to 3.05 Å, 1 Li–Li from 3.72 to 3.22 Å and 13 more, which may include new bonds. In all, 2 Li, 1 W and 2 O move by 0.7 to 1.8 Å.", "The crystal's gap in r²SCAN is 4.06 eV, and the swap leaves 14.0 electrons in it, about 0.6 eV above the valence band (from 0.3 to 0.9 eV in this cell), and 4.0 empty states in it, about 3.5 eV above the valence band. Further empty levels lie down to about 0.2 eV under the conduction band, and further filled levels lie up to about 0.3 eV above the valence band.", "A learned potential (PET-OMat) gave DFT its first guesses, and found no other low minimum by pushing the atoms around this pair, leaving aside any in which it goes back. Also relaxed: Li1–W2 (3.31 Å) from a pushed guess, 1.84 eV higher; Li1–W2 (3.31 Å) from its first guess, 1.95 eV higher; Li1–W1 (3.89 Å) from a pushed guess, 2.24 eV higher; Li1–W1 (3.89 Å) from its first guess, 2.89 eV higher. Further pairs were relaxed only with that potential, which puts Li1–W1 (3.44 Å), Li1–W2 (3.27 Å), Li2–W2 (3.35 Å) and 5 more higher, though it can misrank them, but can't rule out Li2–W2 (3.43 Å)."]}, "run_times": {"this_property": ["The learned potential PET-OMat, relaxations of a supercell with an antisite pair (110 atoms, 12 defect positions): 6.0 min on 16 vCPUs (AMD EPYC).", "r²SCAN relaxation in a fixed cell, 6 runs (110 atoms, 8 k-points): from 70 s (8 steps) to 3.2 min (22 steps) on 16 vCPUs (AMD EPYC), summing to 12 min.", "r²SCAN single point, 11 runs (110 atoms): from 49 s (8 k-points, spin-polarised) to 71 s (18 k-points) on 16 vCPUs (AMD EPYC), summing to 10 min.", "r²SCAN single point, 2 runs (22 atoms): 9 s (40 k-points) and 23 s (90 k-points) on 4 vCPUs.", "Together these used 7.6 vCPU-hours.", "Its runs, timed or not, include those on the perfect crystal."]}}